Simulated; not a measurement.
{"formula": "Mg3ZnO4", "space_group": "Pm-3m", "property": "surface energy and band edges", "of": {"face": "(1 0 0)", "terminations": ["MgZnO2, with Mg2O2 at 2.11 Å beneath it as cut", "Mg2O2, with MgZnO2 at 2.11 Å beneath it as cut"]}, "method": {"name": "r²SCAN on a slab, with HSE06 for the band edges that are marked so", "program": "dft", "known_error": "In our tests on ten faces, ionisation energies were on average 0.4 eV off in HSE06 and 0.8 in r²SCAN, and up to 1.1 and 1.7 too low (MgO), and seven faces' affinities 0.3 and 0.4 eV off on average, and up to 0.9 and 1.2; the surface energy is untested."}, "notes": ["The band edges are the crystal's own, and leave out the face's states in the gap, which either side may hold.", "The cut breaks 16.8 Mg–O (2.11 Å) and 5.6 Zn–O (2.11 Å) bonds per nm², for the two new faces together.", "The slab's two sides differ, so its energy and stress are their means, and any pair of numbers is in the order of the terminations.", "The slab is bare and stoichiometric. A learned potential (PET-OMat) chose its cut and starting positions, from which r²SCAN relaxed it, with its middle held. A reconstruction may have been missed.", "The remaining notes are on the crystal's structure and ground state.", "The gap in r²SCAN is typically 20 to 30% too narrow, by our tests."], "structure": {"cell": {"a": 4.223}, "sites": [["Mg", "3c", 0, 0.5, 0.5], ["Zn", "1a", 0, 0, 0], ["O", "1b", 0.5, 0.5, 0.5], ["O", "3d", 0.5, 0, 0]], "relaxed_in": "r²SCAN", "starting_structure": "a calculated one from the Materials Project", "slab": {"atoms": 40, "thickness_A": 21.1, "surface_cell": {"a": 4.22, "b": 4.22, "gamma": 90.0}}}, "values": {"mean_surface_energy_J_per_m2": 1.02, "ionisation_energy_eV": [4.7, 4.39], "electron_affinity_eV": [1.65, 1.34], "ionisation_energy_hse06_eV": [5.44, 5.21], "electron_affinity_hse06_eV": [1.23, 1.0], "filled_surface_states_above_valence_top_eV": 0.19, "empty_surface_states_below_conduction_bottom_eV": 0.59, "mean_tensile_surface_stress_averaged_over_directions_N_per_m": 3.7, "outer_atoms_move_out_from_slab_middle_A": [{"Mg": -0.02, "Zn": -0.01, "O": 0.01}, {"Mg": -0.04, "O": 0.02}]}, "ground_state": {"method": "r²SCAN", "program": "dft", "energy_above_hull_meV_per_atom": 22, "magnetic_order": "none"}, "run_times": {"this_property": ["The learned potential PET-OMat, first guess at the structure, which DFT may not use (8 atoms): 7 s on 4 vCPUs (Intel Xeon).", "The learned potential PET-OMat, screening and relaxations of candidate slabs, 2 runs (at most 128 atoms): 39 s (1 face) and 96 s (7 faces) on 16 vCPUs (AMD EPYC).", "r²SCAN single point, 12 runs: from 3 s (8 atoms, 150 k-points) to 4.0 min (96 atoms, 10 k-points, cell with vacuum) on 4 vCPUs, summing to 10 min.", "r²SCAN single point, 2 runs (96 atoms, 10 k-points, cell with vacuum): 46 to 53 s each on 16 vCPUs (AMD EPYC).", "r²SCAN relaxation in a fixed cell, 4 runs (cell with vacuum): from 24 s (24 atoms, 16 k-points, 5 steps) to 63 s (64 atoms, 8 k-points, 4 steps) on 4 vCPUs, summing to 3.0 min.", "r²SCAN relaxation in a fixed cell, 2 runs (96 atoms, 8 k-points, cell with vacuum, 5 steps): 58 s each on 16 vCPUs (AMD EPYC).", "r²SCAN single point with band energies, 2 runs: 3 s (8 atoms, 5×5×5 k-mesh, bands at 1 k-point) and 34 s (40 atoms, 25 k-points, bands at 23 k-points, cell with vacuum) on 4 vCPUs (AMD EPYC 9R45).", "r²SCAN single point with band energies, 2 runs (96 atoms, 10 k-points, bands at 21 k-points, cell with vacuum): 1.9 to 2.0 min each on 16 vCPUs (AMD EPYC).", "HSE06 single point with band energies (8 atoms, 5×5×5 k-mesh, bands at 1 k-point): 12 s on 16 vCPUs (Intel Xeon).", "HSE06 single point, 3 runs (cell with vacuum): from 37 s (24 atoms, 9 k-points) to 7.4 min (64 atoms, 3 k-points) on 16 vCPUs (AMD EPYC), summing to 14 min.", "Together these used 7.4 vCPU-hours.", "These runs were for 3 cuts of its faces together."]}}